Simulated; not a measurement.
{"formula": "Sc6Sn2Ge", "space_group": "P-62m", "property": "orbital make-up of the electronic states", "method": {"name": "r²SCAN, with Löwdin's projections of the states", "program": "our DFT code", "known_error": "In our tests on 61 crystals, our DFT code and VASP agreed within 0.05 eV on a centre and 1 point on a share nine times in ten, but another choice of orbitals often changes a share by 10 to 60% of itself, and typically moves a centre by 0.1 eV, or by 0.3 for an early metal's d and 0.7 for a metal's p."}, "notes": ["Our DFT code projects the states on free atoms' orbitals, made orthogonal by Löwdin's method, and our own script averages over energy, so counts and shares are approximate.", "A shell's centre is the mean energy of the middle 80% of its filled states, over all its element's atoms, and its marks are the means around their 10% and 90% points. Its count includes its share of the bonds, so a formally empty shell has one too.", "Energies are from the Fermi level, and states are counted down to −17 eV. A shell may have gaps between its marks, so its centre is a mean and needn't be a level. Weight in a distant band can pull a mark far out, and the centre too.", "Densities of states are of both spins, and are converged to about 5%, except beside narrow peaks and in dips. Those at the Fermi level are averaged over about 0.1 eV, so beside a steep edge they take in its tail.", "The rest of the states lies in shells that aren't named, such as most elements' outer s, or in no orbital, as between the atoms. Most metals' empty p shells aren't projected on, so their neighbours' counts and shares take in part of that weight.", "The d shell of Sc is wide enough to take in part of the neighbours' states, so its weight in the filled states and at the Fermi level can be too high.", "These states are calculated without spin–orbit coupling, which would split Sn 5p.", "The remaining notes are on the crystal's structure and ground state.", "r²SCAN can give a metal moments that are too large, or that the real one lacks, and can choose the wrong order."], "values": {"filled_shells": {"Sc 3d": {"electrons_per_atom": 1.9, "centre_eV": -1.57, "lower_mark_eV": -4.6, "upper_mark_eV": -0.4}, "Sn 5s": {"electrons_per_atom": 1.4, "centre_eV": -7.81, "lower_mark_eV": -8.4, "upper_mark_eV": -5.8}, "Sn 5p": {"electrons_per_atom": 3.5, "centre_eV": -2.41, "lower_mark_eV": -4.0, "upper_mark_eV": -1.2}, "Ge 4s": {"electrons_per_atom": 1.4, "centre_eV": -9.01, "lower_mark_eV": -9.5, "upper_mark_eV": -7.5}, "Ge 4p": {"electrons_per_atom": 3.5, "centre_eV": -2.74, "lower_mark_eV": -4.1, "upper_mark_eV": -1.7}}, "states_at_the_fermi_level_per_eV_per_atom": 0.4, "mean_states_per_eV_per_atom_in_ranges_from_the_fermi_level": {"−1.5 to 0 eV": 0.6, "−0.3 to 0 eV": 0.37, "0 to 0.3 eV": 0.73, "0 to 1.5 eV": 0.93}, "shares_at_the_fermi_level_percent": {"Sc 3d": 84, "Sn 5p": 7, "Ge 4p": 1, "the rest": 8}, "states_at_the_fermi_level_per_eV_per_atom_of_its_element": {"Sc 3d": 0.5, "Sn 5s": 0.002, "Sn 5p": 0.12, "Ge 4s": 0.012, "Ge 4p": 0.049}}, "structure": {"cell": {"a": 7.658, "c": 4.045}, "sites": [["Sc", "3f", 0.2448, 0, 0], ["Sc", "3g", 0.597, 0, 0.5], ["Sn", "2c", "1/3", "2/3", 0], ["Ge", "1b", 0, 0, 0.5]], "relaxed_in": "r²SCAN", "starting_structure": "a calculated one from the Alexandria database"}, "ground_state": {"method": "r²SCAN", "program": "our DFT code", "energy_above_hull_meV_per_atom": 10, "magnetic_order": "ferromagnetic"}, "notes_on_the_results": {"notes": ["Within 1.5 eV of the Fermi level the density of states, per eV and atom and averaged over about 0.1 eV, is highest (1.48) at +0.95 eV. It stays above half of that from +0.18 to +1.13 eV. Within 1.5 eV of the Fermi level it is lowest (0.34) at −0.10 eV."]}, "run_times": {"this_property": ["Our DFT code, r²SCAN single point with density of states (9 atoms, 324 k-points, 1,600-point k-mesh for the density of states, spin-polarised): 58 s on 16 vCPUs (AMD EPYC)."]}}